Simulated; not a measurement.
{"step": "SiH3CH3* → SiH2CH3* + H*", "covered_by": "C6H6*, 3 in the cell, or 1.7 a nm²", "abbreviations": {"C6H6": "benzene, C6H6"}, "face": "C54-TiSi₂(111)", "about": "Part of a network of reactions for the thermal atomic layer deposition of TiSi2 on itself. The slab was cut from the crystal at rev-vdW-DF2's lattice (a = 4.805, b = 8.267, c = 8.541 Å), and is 6.9 Å thick, with its lowest 42% of atoms held and Si outermost. In rev-vdW-DF2 it had the lowest surface energy of 26 endings of 9 low-index faces that aren't polar, each in its smallest cell, at chemical potentials midway between those of the film's equilibria with its two neighbouring solids. In rev-vdW-DF2's tests of this slab with Cl, CO and an adatom, a finer k-mesh than the energies' moved an energy of adsorption by up to 0.01 eV (1.1%), a wider cell (where the site was the same) by 0.006 eV (0.5%), and more held layers by 0.04 eV (3.5%), where the percentages are of those energies' mean size. The film is taken to be this form of the crystal, though it may grow in another, or be amorphous.", "method": "Plane-wave PAW DFT in our DFT code. rev-vdW-DF2 made the structures and vibrations, from starts that learned potentials proposed, and r²SCAN+rVV10, optB88-vdW and RPBE are single points on those structures. optB88-vdW is close kin to rev-vdW-DF2, so their agreement shows little. RPBE has no dispersion, so it binds large fragments too weakly, to the slab and to each other. A star marks what is adsorbed. Energies are electronic, with no zero-point energy unless they say so. PET-MAD ran with D3 dispersion. The slab is Ti32Si64, with its lowest 40 atoms held, in a cell of 1.82 nm² by 25 Å, with a dipole correction. Its k-mesh is 2×2 shifted for structures and 2×2 shifted for energies, which are extrapolated from a Gaussian smearing of 0.2 eV. Each energy had a search for lower electronic states. rev-vdW-DF2's also tested for a magnet, and the other methods have spin only where it found one. In a bond or a structure the slab's atoms are marked (s) and the layer's (l), and z is from the slab's highest atom under the layer alone. Atoms count as bonded within 1.22 times the sum of their covalent radii plus 0.1 Å, and hollows of different stacking aren't told apart. Wavenumbers are with the slab held still, so by the reduced mass the stretch of a bond to one of its atoms is too low, by up to about half where that atom is much the lighter. The layer is held still too, so the stretch of a heavy atom's bond to one of its light atoms can be several times too low. The layer's copies are spectators, and whatever the equation names is added to them. Every structure has that same count, which stay whole on the slab but are arranged anew, and its energy is taken against the layer alone, as its own search arranged it, which needn't be the lowest way. What is added can squeeze the spectators into the rest of a small cell, which can cost more than on a wide face at this coverage. Only a metal atom that is added, bare or in a complex, may bond to spectators, and not if one of its ligands is their like. Any other bond to one counts as another species, and so as another step. Whether such a layer would form, or last at a process's temperature, isn't tested here. Each reactant and product is at its lowest found, in a cell of its own with the whole layer. But SiH3CH3* was sought by landing the free molecule, so a lower form may lie behind a barrier. A path may pass through such a form, and the values still count from the given one.", "the_layer_alone_in_rev-vdW-DF2": {"copies_by_their_bonds": {"no bond to the slab": 3}}, "search": "The learned potential PET-MAD began 18 scans and 40 guesses with the bonds half made, tried tops in 64 further arrangements of the spectators, and refined the lowest. DFT tried 4 of its lowest paths, and a lower one may exist. Moves between sites, of the spectators too, are taken to be faster than the step.", "known_errors": ["Against 15 barriers of small molecules on Ru, Rh, Ir and NiAl, derived from measurements (three are those of functionals that match molecular beams, one of them RPBE), the mean absolute error was 0.41 eV (46% of the mean size) in rev-vdW-DF2, 0.50 (55%) in r²SCAN+rVV10, 0.35 (39%) in optB88-vdW and 0.16 (18%) in RPBE. On average rev-vdW-DF2 put the 7 from the gas 0.56 eV (77%) too low, the 5 splittings on the surface 0.29 eV (31%) too low and the 3 recombinations 0.28 eV (22%) too high. In rev-vdW-DF2, 29 differences between them of over 0.2 eV (0.87 on average) were 58% off, and 86% had the right sign. So rev-vdW-DF2 missed our pass mark (0.2 eV and 25%, with differences under 50% off and 85% right in sign). RPBE met it. Trends between faces are barely tested. No measured case had a halogen, a precursor or a large ligand, or was on Mo or a silicide.", "That check is of clean faces. Among spectators only two values were checked, water's binding among O on Ru and CO's barrier to burning among O on Rh (with 0.44 of a layer, against the measured 0.5), and the mean absolute error was 0.18 eV (20% of the mean size) in rev-vdW-DF2, 0.33 (37%) in r²SCAN+rVV10, 0.18 (21%) in optB88-vdW and 0.27 (30%) in RPBE. These are too few for a pass.", "A lower arrangement may exist. A fragment that is no step's reactant has seldom had such a start.", "Of 161 random states and tops on covered faces, a search twice as long from another seed found one lower by over 0.1 eV for 29 (18%), by 1.12 eV at most, and only a higher one for 25. It found one for 1 of the 2 that had none.", "In 14 random cases with no spin in the narrower cells, VASP's r²SCAN+rVV10 gave the saddles' heights over their two ends within 0.008 eV of this program's on average (1.0% of their mean size), and 0.04 eV at worst."], "outcome": "The top is a saddle that was converged on DFT's forces, with a negative curvature along its mode. DFT relaxations from its two sides gave the structures before and after it. Those could stop at 0.05 eV/Å, so either may be a shelf and no true minimum.", "top_above_the_reactants_eV": {"covered": {"rev-vdW-DF2": 0.07, "r²SCAN+rVV10": 0.06, "optB88-vdW": 0.03, "RPBE": 0.14, "range": "0.11 eV, of values near zero (0.04 eV without RPBE)"}}, "top_above_the_free_molecule_eV": {"covered": {"rev-vdW-DF2": -0.41, "r²SCAN+rVV10": -0.43, "optB88-vdW": -0.42, "RPBE": 0.4, "range": "0.83 eV, 200% of their mean size (0.02 eV without RPBE)", "signs": "differ, but only by RPBE's"}}, "top_above_the_products_eV": {"covered": {"rev-vdW-DF2": 0.4, "r²SCAN+rVV10": 0.42, "optB88-vdW": 0.38, "RPBE": 0.54, "range": "0.16 eV, 37% of their mean size (0.04 eV without RPBE)"}}, "reaction_energy_eV": {"covered": {"rev-vdW-DF2": -0.33, "r²SCAN+rVV10": -0.36, "optB88-vdW": -0.34, "RPBE": -0.4, "range": "0.07 eV, 20% of their mean size (0.03 eV without RPBE)", "signs": "agree"}, "clean": {"rev-vdW-DF2": -0.37, "r²SCAN+rVV10": -0.41, "optB88-vdW": -0.31, "RPBE": -0.3}}, "rates": {"about": "By transition-state theory, at kT/h over the highest in free energy of the top and the two sides, with no tunnelling, diffusion or count of equivalent paths. Where two fragments meet, a constant is per site, and is to be multiplied by both coverages. The adsorbate's atoms vibrate harmonically on a rigid slab, with imaginary modes and those under 50 cm⁻¹ raised to that, which understates the entropy of what is loosely bound. They leave out the layer's own vibrations and the entropy of its arrangements.", "°C": [200, 300, 400], "forward": {"rev-vdW-DF2_zero_point_change_to_the_top_eV": 0.03, "rev-vdW-DF2_prefactor_over_the_top_at_300_°C_per_s": "2.6e+12", "log10_rate_constant_per_s": {"rev-vdW-DF2": [11.3, 11.5, 11.7], "r²SCAN+rVV10": [11.5, 11.6, 11.7], "optB88-vdW": [11.8, 11.9, 12.0], "RPBE": [10.7, 11.0, 11.2], "range": [1.1, 0.9, 0.8], "range_without_RPBE": [0.5, 0.4, 0.3]}}, "backward": {"rev-vdW-DF2_zero_point_change_to_the_top_eV": 0.01, "rev-vdW-DF2_prefactor_over_the_top_at_300_°C_per_s": "4.5e+12", "log10_rate_constant_per_s": {"rev-vdW-DF2": [8.2, 9.0, 9.6], "r²SCAN+rVV10": [8.0, 8.9, 9.5], "optB88-vdW": [8.5, 9.3, 9.8], "RPBE": [6.8, 7.8, 8.6], "range": [1.7, 1.5, 1.2], "range_without_RPBE": [0.5, 0.4, 0.3]}}, "from_the_gas": {"about": "Of an ideal gas that is trapped at every collision, and then either leaves or takes this step, on 15 sites a nm². It assumes a free way to where the path begins, which may be a ready hole in the layer, so the real chance may be orders of magnitude lower.", "collisions_per_site_and_s_at_10_Pa": [12000.0, 11000.0, 10000.0], "log10_chance_per_collision_if_the_way_in_is_free": {"rev-vdW-DF2": [-0.2, -0.6, -0.9], "r²SCAN+rVV10": [-0.2, -0.5, -0.8], "optB88-vdW": [-0.2, -0.5, -0.9], "RPBE": [-8.5, -7.6, -7.0], "range": [8.3, 7.1, 6.2], "range_without_RPBE": [0.0, 0.1, 0.1]}}}, "in_rev-vdW-DF2": {"apart": {"SiH3CH3*": "Si to 1 Si and 1 Ti; H to 1 Si and 1 Ti", "SiH2CH3*": "Si to 1 Si and 1 Ti; H to 1 Ti", "H*": "H to 1 Si and 1 Ti"}, "along_the_path": {"before": {"eV_against_the_top_on_the_structures_mesh": -0.01, "parting_Si5–H8_Å": 1.55, "bonded": "H to 1 Ti"}, "top": {"eV_against_the_top_on_the_structures_mesh": 0.0, "parting_Si5–H8_Å": 1.62, "bonded": "Si to 1 Ti; H to 1 Ti"}, "after": {"eV_against_the_top_on_the_structures_mesh": -0.03, "parting_Si5–H8_Å": 2.08, "bonded": "Si to 1 Si and 1 Ti; H to 1 Si and 1 Ti"}}, "at_the_top": {"bonds_to_the_slab_Å": {"Si5–Ti(s)": [2.96], "H8–Ti(s)": [1.85]}, "own_bonds_Å": {"C1–H2": 1.1, "C1–H3": 1.1, "C1–H4": 1.1, "C1–Si5": 1.89, "Si5–H6": 1.5, "Si5–H7": 1.5, "Si5–H8": 1.62}, "bader_charge_e": -0.19, "bader_charges_e": {"C1": -0.71, "H2": 0.01, "H3": 0.01, "H4": 0.01, "Si5": 2.44, "H6": -0.66, "H7": -0.66, "H8": -0.64}, "work_function_eV": {"the_layer_alone": 4.35, "with_it": 4.36}, "wavenumbers_cm-1": "29i 75 93 146 162 185 411 505 619 661 719 806 850 894 979 1229 1400 1402 1630 2087 2109 2932 3009 3018", "to_the_nearest_spectators_Å": ["H4–H(l) 2.41", "H3–H(l) 2.51", "Si5–H(l) 3.33"], "structure_Å": "C1 0.00 0.00 2.66; H2 0.23 -0.06 3.74; H3 0.31 -0.94 2.18; H4 -1.09 0.10 2.53; Si5 0.88 1.48 1.89; H6 0.74 2.66 2.82; H7 2.35 1.21 1.81; H8 -0.28 2.01 0.89; Ti(s) 0.18 2.16 -0.90; H(l) -2.17 -1.84 3.47; H(l) 2.04 -2.10 3.60; H(l) -1.64 2.23 3.93"}}, "notes": ["SiH3CH3* is bound differently on the clean face (Si to 1 Ti; H to 1 Ti), so the two faces' values are of unlike states.", "Some of the clean face's values are from a cell of another width.", "The clean face's top is no saddle.", "The two faces' tops are bound in unlike ways, so their difference includes a change of path.", "In RPBE the reactant lies above the free molecule at this structure, so barriers and rates from that state mean little there."], "doubts": ["The barrier to getting through the layer from the gas has no estimate here, and may be what limits this step.", "Some of these results are doubtful; see the notes after them."], "notes_on_the_results": {"doubts": ["In rev-vdW-DF2 1 of 5 starts of SiH3CH3* didn't stay as they were. The lowest of those became SiH2CH3* + H*, 0.01 eV below the given state, which may be short-lived."]}, "run_times": ["a search for a fragment's layers with the learned potential PET-MAD (192 atoms): 5,663 s on 16 vCPUs (AMD EPYC).", "anneals by molecular dynamics, and relaxations with a learned potential, and not DFT (132 atoms): 143 s on one shared H100.", "relaxations with a learned potential, and not DFT (132 atoms): 3 s on one shared H100.", "rev-vdW-DF2 relaxation of a slab in our DFT code, 4 runs (132 atoms): 192 to 464 s each on 16 vCPUs (AMD EPYC).", "rev-vdW-DF2 single point on a slab in our DFT code, with a search for lower electronic states, 3 runs (132 to 140 atoms): 32 to 344 s each on 16 vCPUs (AMD EPYC).", "a search for a fragment's poses with the learned potential PET-MAD (104 atoms): 264 s on 16 vCPUs (AMD EPYC).", "a search for a step's saddles with the learned potential PET-MAD, 2 runs (104 to 140 atoms): 1,356 to 1,775 s each on 16 vCPUs (AMD EPYC, Intel Xeon).", "a search for a fragment's poses among spectators with the learned potential PET-MAD (140 atoms): 451 s on 16 vCPUs (AMD EPYC).", "rev-vdW-DF2 search for a saddle and its ends in our DFT code, with the learned potential PET-MAD choosing the steps (140 atoms): 1,945 s on 16 vCPUs (AMD EPYC).", "r²SCAN+rVV10 single point on a slab in our DFT code, with a search for lower electronic states, 2 runs (132 to 140 atoms): 126 to 161 s each on 16 vCPUs (AMD EPYC).", "optB88-vdW single point on a slab in our DFT code, with a search for lower electronic states, 2 runs (132 to 140 atoms): 52 to 59 s each on 16 vCPUs (AMD EPYC, Intel Xeon).", "RPBE single point on a slab in our DFT code, with a search for lower electronic states, 2 runs (132 to 140 atoms): 32 to 50 s each on 16 vCPUs (AMD EPYC).", "rev-vdW-DF2 force constants of an adsorbate by finite differences in our DFT code, 2 runs (140 atoms): 541 to 571 s each on 16 vCPUs (AMD EPYC, Intel Xeon)."]}